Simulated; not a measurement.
{"formula": "BiOI", "space_group": "P4/nmm", "property": "Seebeck coefficient against doping and temperature", "of": {"carriers": "holes"}, "method": {"name": "Boltzmann equation at a constant relaxation time, on r²SCAN's bands with spin–orbit coupling and without rVV10", "program": "The DFT code and BoltzTraP2 26.3.1", "known_error": "In our only tests with gaps over 1 eV in r²SCAN, on three oxides and TiCoSb, whose gaps reach 2.2 eV, it fell short of all 14 measured coefficients, typically by a third. Our checks add no k-points between the lines that a note describes, so a value can occasionally be off by several times what they show, above all where many bands cross near an edge, as in a supercell."}, "notes": ["Each mass is that of one parabolic band with as many holes and the same conductivity or Seebeck coefficient.", "While one sign of carrier conducts, the coefficient depends on how the relaxation time changes with energy, and not on its length. The second set of values has scattering in proportion to the density of states, which in doped crystals missed measurements by more, nearly always falling short, and sometimes had the wrong sign.", "Doping only moves the Fermi level in the static crystal's bands, which is crude at 10²¹ per cm³. Phonon drag and polarons are left out, and whether the crystal can be so doped or so heated isn't calculated.", "The remaining notes are on the crystal's structure and ground state.", "The gap in r²SCAN+rVV10 is typically 20 to 30% too narrow, by our tests.", "With spin–orbit coupling a gap in r²SCAN+rVV10 is usually too narrow, so it needn't be nearer the real one than the gap without."], "caution": "Some of these results are doubtful; see the notes after them.", "values": {"net_doping_per_cm3": [1e+18, 1e+19, 1e+20, 1e+21], "seebeck_coefficient_microvolt_per_K": {"300 K": [681, 483, 289, 121], "600 K": [771, 572, 375, 185], "900 K": [808, 613, 415, 220]}, "seebeck_coefficient_with_scattering_by_density_of_states_microvolt_per_K": {"300 K": [614, 416, 224, 67], "600 K": [721, 523, 327, 150], "900 K": [725, 583, 387, 200]}, "seebeck_coefficient_by_axis_microvolt_per_K": {"a": {"300 K": [680, 482, 288, 118], "600 K": [768, 569, 372, 182], "900 K": [805, 610, 412, 217]}, "c": {"300 K": [692, 494, 306, 183], "600 K": [822, 624, 426, 235], "900 K": [849, 651, 453, 253]}}, "conductivity_over_relaxation_time_1e18_per_ohm_m_s": {"300 K": [0.028, 0.28, 2.8, 24], "600 K": [0.022, 0.22, 2.1, 20], "900 K": [0.018, 0.18, 1.8, 17]}, "conductivity_over_relaxation_time_by_axis_1e18_per_ohm_m_s": {"a": {"300 K": [0.041, 0.41, 4.0, 34], "600 K": [0.031, 0.31, 3.0, 27], "900 K": [0.025, 0.25, 2.5, 24]}, "c": {"300 K": [0.0035, 0.035, 0.34, 3.2], "600 K": [0.0037, 0.037, 0.37, 3.9], "900 K": [0.0039, 0.039, 0.39, 3.9]}}, "undoped_seebeck_coefficient_microvolt_per_K": {"900 K": -449}, "undoped_seebeck_coefficient_with_scattering_by_density_of_states_microvolt_per_K": {"900 K": -838}, "undoped_seebeck_coefficient_by_axis_microvolt_per_K": {"a": {"900 K": -471}, "c": {"900 K": 531}}, "undoped_conductivity_over_relaxation_time_1e18_per_ohm_m_s": {"900 K": 0.0017}, "undoped_conductivity_over_relaxation_time_by_axis_1e18_per_ohm_m_s": {"a": {"900 K": 0.0024}, "c": {"900 K": 0.00011}}, "undoped_carriers_of_each_sign_per_cm3": {"900 K": 2e+16}, "fermi_level_below_the_valence_band_top_eV": {"300 K": [-0.14, -0.08, -0.02, 0.07], "600 K": [-0.34, -0.22, -0.1, 0.03], "900 K": [-0.57, -0.39, -0.21, -0.01]}, "conductivity_mass_in_electron_masses": {"300 K": [1.0, 1.0, 1.0, 1.2], "600 K": [1.3, 1.3, 1.3, 1.4], "900 K": [1.5, 1.6, 1.6, 1.7]}, "seebeck_mass_in_electron_masses": {"300 K": [4.3, 4.3, 4.3, 4.5], "600 K": [4.3, 4.3, 4.3, 4.2], "900 K": [3.9, 3.9, 3.9, 3.8]}, "highest_power_factor_over_relaxation_time_1e10_W_per_m_K2_s": {"300 K": 35, "600 K": 67, "900 K": 82}, "doping_at_that_power_factor_per_cm3": {"300 K": 6e+20, "600 K": 1e+21, "900 K": 1e+21}, "seebeck_coefficient_at_that_power_factor_microvolt_per_K": {"300 K": 150, "600 K": 185, "900 K": 220}, "gap_of_these_bands_eV": 1.52}, "structure": {"origin_choice": 2, "cell": {"a": 3.99, "c": 9.239}, "sites": [["Bi", "2c", 0.25, 0.25, 0.1319], ["O", "2a", 0.75, 0.25, 0], ["I", "2c", 0.25, 0.25, 0.6689]], "relaxed_in": "r²SCAN+rVV10", "starting_structure": "a measured one from the Crystallography Open Database"}, "ground_state": {"method": "r²SCAN+rVV10", "program": "dft", "energy_above_hull_meV_per_atom": 0, "magnetic_order": "none"}, "notes_on_the_results": {"notes": ["The bands have a gap of 1.52 eV, against a gap of 1.93 eV without spin–orbit coupling.", "Within 0.3 eV of their top, the valence bands have maxima at a point near k = (0.41, 0, 0.5) (4 valleys), at Z (one valley, 0.06 eV lower) and at Z (one valley, 0.10 eV lower). Here k is in the reciprocal axes of the conventional cell. Valleys with a barrier of under 15 meV between them count as one. Where two bands cross, the interpolation can make the crossing look like a valley.", "The sums count the calculated bands' states within 1.2 eV of the band edges, with BoltzTraP2's limit on the Fermi function's argument (fd._FD_XMAX) set to 60. For the second set, our script finds the mean squared velocity at each energy in bins of 0.005 meV, on up to eight randomly shifted k-meshes.", "BoltzTraP2 interpolated the bands from 1,021 k-points that symmetry leaves distinct, and misses further points near the edges by about 1 meV. The crystal's lattice planes lie up to 9.2 Å apart, so each k-point near a band edge was put on a line of 16 across the zone, at right angles to those planes. As a check, the sums were repeated with lines of half as many, and with a Fourier series that is smoother from one line to the next, each time with other random shifts. That changes the given tables of Seebeck coefficients and conductivities by 2% or less, with a coefficient's size taken as at least 86 μV/K and at most 500.", "At 900 K and light doping, the undoped crystal's own electrons and holes shrink the second set's values. Those values then hang on the gap.", "The undoped values hang on the gap, and the coefficient above all on the assumption that electrons and holes have the same relaxation time. At 900 K they hold only for a perfect crystal, since a real one's defects can outnumber so few carriers. At 300 and 600 K so few carriers cross the gap that they aren't given.", "The values without an axis are for grains of all orientations side by side. It can conduct under 5% as well along c as it does at best, so the coefficient there is of little use.", "The highest power factor is sought among the dopings of 10¹⁷ to 10²¹ per cm³ that give the coefficient the carriers' own sign, and leave the Fermi level within 0.5 eV of the gap. At 600 and 900 K it is still rising at one of those limits."]}, "run_times": {"this_property": ["r²SCAN single point, 2 runs (6 atoms): 3 s (64 k-points) and 9 s (256 k-points) on 4 vCPUs (AMD EPYC).", "r²SCAN single point with band energies, 3 runs (6 atoms, 64 k-points): from 6 s (bands at 10 k-points) to 10 s (bands at 63 k-points) on 4 vCPUs (AMD EPYC), summing to 24 s.", "r²SCAN+SOC single point with band energies, 3 runs (6 atoms, 64 k-points): from 9 s (bands at 40 k-points) to 19 s (bands at 194 k-points) on 16 vCPUs (AMD EPYC), summing to 42 s.", "r²SCAN+SOC single point with band energies, 3 runs (6 atoms, 64 k-points): from 68 s to 80 s (both of those: bands at 238 k-points) on 4 vCPUs (Intel Xeon), summing to 3.6 min.", "BoltzTraP2, band interpolation and Boltzmann transport, 3 runs (6 atoms, 7 bands): from 17 s to 24 s (both of those: 1,021 irreducible k-points) on 4 vCPUs (AMD EPYC), summing to 61 s.", "BoltzTraP2, band interpolation and search for valleys (6 atoms, 7 bands, 314 irreducible k-points): 3 s on 4 vCPUs (AMD EPYC).", "Together these used 32 vCPU-minutes."]}}